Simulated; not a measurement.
{"formula": "C14H20Co3N22O10", "space_group": "P-1", "property": "one free layer's structure and bands, and the energy to peel it off the crystal", "method": {"name": "r²SCAN+rVV10, with HSE06 for the gap that is marked so", "program": "dft", "known_error": "Layers with moments or a Hubbard U are all but untested against measurement, and in our tests of r²SCAN+rVV10 on others its exfoliation energies lay within the wide scatter of measurements for three crystals and 35% under the one measurement for a fourth, the gaps of 11 monolayers were on average a fifth narrower than tunnelling spectra give on a substrate (which itself narrows them), and the ionisation energies of three dichalcogenides were within 0.15 eV of the usual values on a substrate, so that with the narrow gaps their affinities came out 0.4 to 0.6 eV too large, while wide-gap BN's ionisation energy was 1.5 eV too small. Those tests were all without HSE06."}, "notes": ["Here k is in the reciprocal vectors of the layer's cell.", "The layer's values leave out spin–orbit coupling.", "The free layer keeps the order of spins that it has within the crystal, and no other was tried.", "The shortest contact between the crystal's layers is O–H.", "The layer was relaxed with about 14 Å of vacuum between its images, keeping its symmetry, and wasn't tested for distortions or unstable vibrations. Its cell is converged to about 0.3% by its stress, with any steps made between relaxations in fixed cells.", "The space group and the ground state are the bulk crystal's, as are the sizes of the errors in the later notes, though their warnings about the method hold for the layer too.", "The remaining notes are on the crystal's structure and ground state.", "r²SCAN makes azides too stable beside N₂. So an azide can seem stable though the real one would release energy by giving off N₂.", "Without a U, the gap in r²SCAN+rVV10 of a compound with moments on an open d shell can be several times too narrow.", "r²SCAN+rVV10 can choose the wrong magnetic order, or give one to a crystal that really has none."], "caution": "Some of these results are doubtful; see the notes after them.", "values": {"exfoliation_energy_meV_per_Å2": 16.6, "exfoliation_energy_meV_per_atom": 24, "layer_band_gap_eV": 1.47, "layer_gap_is_direct": null, "layer_least_direct_gap_within_one_spin_eV": 1.48, "layer_least_direct_gap_at": "k = (0, 0.5)", "layer_band_gap_hse06_eV": 3.8, "layer_ionisation_energy_eV": 4.95, "layer_electron_affinity_eV": 3.49, "layer_magnetic_order": "ferromagnetic", "layer_net_moment_μB_per_formula_unit": 9.0, "layer_thickness_between_outermost_nuclei_Å": 8.71, "layer_strain_when_freed_percent": {"least": -1.7, "greatest": 0.8}, "layer_spacing_in_the_crystal_Å": 7.29, "shortest_contact_between_layers_Å": 2.02}, "structure": {"free_layer": {"layer_group_in_its_standard_setting": "p-1", "cell": {"a": 8.851, "b": 11.696, "gamma": 104.86}, "columns": ["element", "x", "y", "height_Å", "moment_within_its_sphere_μB"], "atoms": [["Co", 0.1803, 0.7868, -0.941, 2.56], ["Co", 0.0, 0.0, 0.0, 2.49], ["Co", 0.8197, 0.2132, 0.941, 2.56], ["C", 0.5506, 0.9632, -3.672, 0.0], ["C", 0.9506, 0.6907, -3.234, 0.0], ["C", 0.4134, 0.8651, -3.139, 0.0], ["C", 0.629, 0.0993, -1.692, 0.0], ["C", 0.2509, 0.5424, -0.922, 0.0], ["C", 0.3109, 0.3494, -0.327, 0.0], ["C", 0.1557, 0.2576, -0.084, 0.0], ["C", 0.8443, 0.7425, 0.084, 0.0], ["C", 0.6891, 0.6506, 0.327, 0.0], ["C", 0.7491, 0.4576, 0.922, 0.0], ["C", 0.371, 0.9007, 1.692, 0.0], ["C", 0.5866, 0.1349, 3.139, 0.0], ["C", 0.0494, 0.3093, 3.234, 0.0], ["C", 0.4494, 0.0368, 3.672, 0.0], ["O", 0.3312, 0.8051, -4.027, 0.0], ["O", 0.099, 0.6885, -2.681, 0.02], ["O", 0.395, 0.8563, -1.888, 0.03], ["O", 0.1697, 0.1539, -0.129, 0.04], ["O", 0.9639, 0.7069, -0.113, 0.03], ["O", 0.0361, 0.2931, 0.113, 0.03], ["O", 0.8303, 0.8461, 0.129, 0.04], ["O", 0.605, 0.1436, 1.888, 0.03], ["O", 0.901, 0.3115, 2.681, 0.02], ["O", 0.6688, 0.1949, 4.027, 0.0], ["N", 0.2588, 0.0756, -3.031, 0.05], ["N", 0.653, 0.0239, -2.624, 0.0], ["N", 0.7879, 0.9964, -2.367, 0.0], ["N", 0.1854, 0.0065, -2.314, 0.0], ["N", 0.1105, 0.9353, -1.539, 0.03], ["N", 0.8443, 0.0554, -1.314, 0.02], ["N", 0.6602, 0.4764, -1.071, 0.0], ["N", 0.6871, 0.3736, -0.977, 0.0], ["N", 0.749, 0.121, -0.868, 0.03], ["N", 0.258, 0.641, -0.256, 0.03], ["N", 0.3026, 0.4698, -0.118, 0.0], ["N", 0.6974, 0.5302, 0.118, 0.0], ["N", 0.742, 0.359, 0.256, 0.03], ["N", 0.251, 0.879, 0.868, 0.03], ["N", 0.3129, 0.6264, 0.977, 0.0], ["N", 0.3398, 0.5236, 1.071, 0.0], ["N", 0.1557, 0.9446, 1.314, 0.02], ["N", 0.8894, 0.0647, 1.539, 0.03], ["N", 0.8146, 0.9935, 2.314, 0.0], ["N", 0.2121, 0.0036, 2.367, 0.0], ["N", 0.347, 0.9761, 2.624, 0.0], ["N", 0.7412, 0.9244, 3.031, 0.05], ["H", 0.6208, 0.9258, -4.354, 0.0], ["H", 0.9461, 0.6654, -4.286, 0.0], ["H", 0.5017, 0.0264, -4.207, 0.0], ["H", 0.1846, 0.7283, -3.324, 0.0], ["H", 0.9301, 0.7786, -3.136, 0.0], ["H", 0.8605, 0.6267, -2.691, 0.0], ["H", 0.2097, 0.5242, -1.932, 0.0], ["H", 0.5283, 0.135, -1.651, 0.0], ["H", 0.3498, 0.3399, -1.345, 0.0], ["H", 0.6022, 0.6682, -0.36, 0.0], ["H", 0.3978, 0.3318, 0.36, 0.0], ["H", 0.6502, 0.6601, 1.345, 0.0], ["H", 0.4717, 0.865, 1.651, 0.0], ["H", 0.7903, 0.4758, 1.932, 0.0], ["H", 0.1395, 0.3733, 2.691, 0.0], ["H", 0.0699, 0.2214, 3.136, 0.0], ["H", 0.8154, 0.2717, 3.324, 0.0], ["H", 0.4983, 0.9736, 4.207, 0.0], ["H", 0.0539, 0.3346, 4.286, 0.0], ["H", 0.3792, 0.0742, 4.354, 0.0]], "relaxed_in": "r²SCAN+rVV10"}, "bulk_crystal": {"cell": {"a": 8.593, "b": 8.887, "c": 11.675, "alpha": 103.5, "beta": 99.23, "gamma": 116.98}, "sites": [["Co", "1a", 0, 0, 0], ["Co", "2i", 0.1167, 0.8846, 0.2449], ["C", "2i", 0.0474, 0.8763, 0.7516], ["C", "2i", 0.0615, 0.7243, 0.6695], ["C", "2i", 0.1224, 0.8127, 0.4854], ["C", "2i", 0.2354, 0.4893, 0.9415], ["C", "2i", 0.4218, 0.8124, 0.221], ["C", "2i", 0.4306, 0.2697, 0.4288], ["C", "2i", 0.4938, 0.7166, 0.1373], ["O", "2i", -0.0025, 0.0332, 0.2985], ["O", "2i", 0.0829, 0.8919, 0.8635], ["O", "2i", 0.2513, 0.7429, 0.1984], ["O", "2i", 0.3562, 0.08, 0.3957], ["O", "2i", 0.4548, 0.0431, 0.6962], ["N", "2i", 0.0208, 0.7074, 0.5404], ["N", "2i", 0.0247, 0.7525, 0.3684], ["N", "2i", 0.119, 0.3145, 0.9056], ["N", "2i", 0.14, 0.3902, 0.6465], ["N", "2i", 0.1435, 0.4184, 0.5433], ["N", "2i", 0.1648, 0.2621, -0.0012], ["N", "2i", 0.2101, 0.0248, 0.1294], ["N", "2i", 0.303, 0.3957, 0.0886], ["N", "2i", 0.3503, 0.5394, 0.0532], ["N", "2i", 0.3637, 0.0926, 0.1227], ["N", "2i", 0.4897, 0.842, 0.8842], ["H", "2i", 0.0367, 0.4028, 0.324], ["H", "2i", 0.1996, 0.7487, 0.7032], ["H", "2i", 0.2437, 0.5779, 0.8904], ["H", "2i", 0.2585, 0.9279, 0.5306], ["H", "2i", 0.3258, 0.2981, 0.4499], ["H", "2i", 0.4027, 0.2971, 0.8063], ["H", "2i", 0.4464, 0.048, 0.3706], ["H", "2i", 0.4488, 0.6586, 0.4892], ["H", "2i", 0.4442, 0.2009, 0.9169], ["H", "2i", 0.47, 0.3167, 0.3537]], "relaxed_in": "r²SCAN+rVV10", "starting_structure": "a measured one from the Crystallography Open Database"}}, "ground_state": {"method": "r²SCAN+rVV10", "program": "dft", "energy_above_hull_meV_per_atom": 296, "magnetic_order": "ferromagnetic", "kind_of_order_is_decided_in_this_method": false}, "notes_on_the_results": {"notes": ["The layer changes its shape when it's freed, with atoms moving by up to 1.7 Å.", "The layer's gap comes out indirect, with its valence top at k = (0.5, 0) and its conduction bottom at k = (0, 0.5), but by under 0.1 eV, too little for the method to settle.", "In HSE06, by the DFT code, at the same positions and without spin–orbit coupling, the layer's gap is 3.80 eV. The crystal's gap in HSE06 is 3.77 eV.", "The remaining notes are on the crystal's structure and ground state.", "The magnetic order is undecided, since the lowest states are too close to rank with confidence."]}, "run_times": {"this_property": ["r²SCAN+rVV10 single point, 5 runs (69 atoms, spin-polarised): from 36 s to 47 s (both of those: 6 k-points, cell with vacuum) on 16 vCPUs (AMD EPYC), summing to 3.3 min.", "r²SCAN+rVV10 relaxation in a fixed cell, 6 runs (69 atoms, 6 k-points, spin-polarised, cell with vacuum): from 88 s (10 steps) to 2.7 min (14 steps) on 16 vCPUs, summing to 12 min.", "r²SCAN+rVV10 single point with band energies, 2 runs (69 atoms, 6 k-points, spin-polarised, cell with vacuum): 2.7 min (bands at 48 k-points) and 3.6 min (bands at 46 k-points) on 16 vCPUs (AMD EPYC).", "HSE06 single point with band energies, 2 runs (69 atoms, bands at 2 k-points, spin-polarised): 2.0 min (12 k-points) and 3.1 min (4 k-points, cell with vacuum) on 32 vCPUs (AMD EPYC).", "Together these used 8.4 vCPU-hours."]}}